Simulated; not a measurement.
{"formula": "NbRhPdCu", "space_group": "I-4m2", "property": "optical response and colour of a metal", "method": {"name": "r²SCAN", "program": "dft", "known_error": "In our tests on 21 metals, its reflectance near 633 nm missed the measured one by 4 percentage points in the median, but by 19 to 28 in copper, TiN and AuAl₂, and in an earlier test by 38 in VN."}, "notes": ["The spectrum is that of independent particles, without local fields or spin–orbit coupling. The free electrons' damping isn't calculated, but taken as 0.1 eV. The transitions between bands are smeared by 0.1 eV, and their lifetimes, which would smooth peaks and dips, are left out.", "A reflectance is a flat surface's at normal incidence, and the colour is that of its mirror reflection in daylight. They and ε are means over polarisations. The film is free-standing and has that mean ε, and the sunlight is AM1.5G. The sphere is far smaller than the wavelength, and a value for a range is a mean over photon energy. The dip is the lowest clear local minimum from 390 to 750 nm, and its place is only rough.", "r²SCAN puts the filled d bands of Cu too high, so any transitions from them begin too low, in a true metal by some tenths of an eV.", "The lowest plasmon is taken as the first energy at which ε₁ rises through zero with an ε₂ under 2, or under 5 if that zero is sharp. The strongest peak of energy loss can lie far higher. Over 8 eV ε₁ often grazes zero, so the plasmon can be many eV wide, and another zero could have counted. Its energy hasn't been tested against measurement."], "values": {"unscreened_plasma_energy_of_free_electrons_eV": 4.85, "least_unscreened_plasma_energy_over_polarisations_eV": 4.41, "polarisation_of_plasmon_and_onset": "along c", "lowest_plasmon_eV": 11.01, "interband_onset_eV": null, "reflectance_percent": {"450 nm": 56, "550 nm": 57, "633 nm": 59, "650 nm": 59}, "permittivity_at_633_nm": {"ε1": 7.3, "ε2": 33}, "dip_in_reflectance": {"wavelength_nm": 510, "reflectance_percent": 53}, "interband_ε2": {"0.5 eV": 5.3, "0.75 eV": 12, "1 eV": 22, "1.25 eV": 34, "1.5 eV": 31, "2 eV": 33, "3 eV": 22, "5 eV": 9.0}, "colour_CIELAB": {"L*": 80, "a*": 3, "b*": 1, "C*": 3}, "sunlight_absorbed_by_an_opaque_piece_percent": 43, "daylight_through_a_10_nm_film_percent": 15, "width_of_hyperbolic_range_eV": 0.0, "absorption_of_a_small_sphere_in_water_um2_per_um3": {"400 to 700 nm": 9.2, "700 to 1350 nm": 3.3}, "mean_interband_ε2_from_800_to_2500_nm": 22}, "structure": {"cell": {"a": 3.926, "c": 7.452}, "sites": [["Nb", "2a", 0, 0, 0], ["Rh", "2c", 0, 0.5, 0.25], ["Pd", "2d", 0, 0.5, 0.75], ["Cu", "2b", 0, 0, 0.5]], "relaxed_in": "r²SCAN", "starting_structure": "a calculated one from the Alexandria database"}, "ground_state": {"method": "r²SCAN", "program": "dft", "energy_above_hull_meV_per_atom": 0, "magnetic_order": "none"}, "notes_on_the_results": {"notes": ["The free electrons' plasma energy is 4.85 eV (4.4 across c and 5.6 along c). The plasmon is given for light polarised along c, where the crystal conducts best. That polarisation's ε₁ first rises through zero at 0.88 eV, but with an ε₂ of 20 that is too damped to count as a plasmon. The lowest zero that is sharp, or has little loss, is the plasmon at 11.01 eV.", "Up to 8 eV, the mean ε₂ of the transitions between bands has a local peak of 34 at 1.8 eV. For light polarised along c, the ε₂ of the transitions between bands is already over 1 at 0.3 eV, the lowest energy that is looked at, so no onset is given. A clear window, in which it stays under 1 just above the plasmon, is looked for only where the plasmon lies under 5 eV.", "The absorption of a small sphere of it in water has no strong, clear peak between 0.5 and 5 eV, but rises to 55 μm² per μm³ by 5 eV. The sphere's plasmon needs ε₁ near −3.5 and a small ε₂.", "From 3.21 eV to 3.75 eV, ε₁ is negative for one polarisation and positive for another, and that is the widest of several such stretches. But to count as hyperbolic it has to be larger in size than ε₂ in both, and no such range is 0.05 eV wide. Within that stretch it comes nearest at 3.49 eV, where ε is −3.7 + 23i across c and 4.1 + 26i along c."]}, "run_times": {"this_property": ["r²SCAN single point with independent-particle optics (4 atoms, 1,024 k-points, 34 empty bands, k·p interpolation between the k-points): 2.1 min on 4 vCPUs (AMD EPYC)."]}}